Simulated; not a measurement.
{"formula": "V2Ru3", "space_group": "I4/mmm", "property": "optical response and colour of a metal", "method": {"name": "r²SCAN", "program": "dft", "known_error": "In our tests on 21 metals, its reflectance near 633 nm missed the measured one by 4 percentage points in the median, but by 19 to 28 in copper, TiN and AuAl₂, and in an earlier test by 38 in VN."}, "notes": ["The spectrum is that of independent particles, without local fields or spin–orbit coupling. The free electrons' damping isn't calculated, but taken as 0.1 eV. The transitions between bands are smeared by 0.1 eV, and their lifetimes, which would smooth peaks and dips, are left out.", "A reflectance is a flat surface's at normal incidence, and the colour is that of its mirror reflection in daylight. They and ε are means over polarisations. The film is free-standing and has that mean ε, and the sunlight is AM1.5G. The sphere is far smaller than the wavelength, and a value for a range is a mean over photon energy. The dip is the lowest clear local minimum from 390 to 750 nm, and its place is only rough.", "The lowest plasmon is taken as the first energy at which ε₁ rises through zero with an ε₂ under 2, or under 5 if that zero is sharp. The strongest peak of energy loss can lie far higher. Over 8 eV ε₁ often grazes zero, so the plasmon can be many eV wide, and another zero could have counted. Its energy hasn't been tested against measurement."], "values": {"unscreened_plasma_energy_of_free_electrons_eV": 3.49, "least_unscreened_plasma_energy_over_polarisations_eV": 2.27, "polarisation_of_plasmon_and_onset": "across c", "lowest_plasmon_eV": 10.63, "interband_onset_eV": null, "reflectance_percent": {"450 nm": 66, "550 nm": 67, "633 nm": 66, "650 nm": 65}, "permittivity_at_633_nm": {"ε1": 11, "ε2": 53}, "dip_in_reflectance": {"wavelength_nm": 740, "reflectance_percent": 63}, "interband_ε2": {"0.5 eV": 63, "0.75 eV": 82, "1 eV": 77, "1.25 eV": 54, "1.5 eV": 47, "2 eV": 52, "3 eV": 33, "5 eV": 11}, "colour_CIELAB": {"L*": 85, "a*": -1, "b*": 0, "C*": 1}, "sunlight_absorbed_by_an_opaque_piece_percent": 33, "daylight_through_a_10_nm_film_percent": 7, "width_of_hyperbolic_range_eV": 0.0, "absorption_of_a_small_sphere_in_water_um2_per_um3": {"400 to 700 nm": 6.2, "700 to 1350 nm": 2.4}, "mean_interband_ε2_from_800_to_2500_nm": 66}, "structure": {"cell": {"a": 2.982, "c": 15.264}, "sites": [["V", "4e", 0, 0, 0.3975], ["Ru", "2a", 0, 0, 0], ["Ru", "4e", 0, 0, 0.1862]], "relaxed_in": "r²SCAN", "starting_structure": "a calculated one from the Alexandria database"}, "ground_state": {"method": "r²SCAN", "program": "dft", "energy_above_hull_meV_per_atom": 64, "magnetic_order": "none"}, "notes_on_the_results": {"notes": ["The free electrons' plasma energy is 3.49 eV (4.0 across c and 2.3 along c). The plasmon is given for light polarised across c, where the crystal conducts best. That polarisation's ε₁ first rises through zero at 0.36 eV, but with an ε₂ of 102 that is too damped to count as a plasmon. The lowest zero that is sharp, or has little loss, is the plasmon at 10.63 eV.", "Up to 8 eV, the mean ε₂ of the transitions between bands has a local peak of 81 at 0.8 eV. For light polarised across c, the ε₂ of the transitions between bands is already over 1 at 0.3 eV, the lowest energy that is looked at, so no onset is given. A clear window, in which it stays under 1 just above the plasmon, is looked for only where the plasmon lies under 5 eV.", "The absorption of a small sphere of it in water has no strong, clear peak between 0.5 and 5 eV, but rises to 34 μm² per μm³ by 5 eV. The sphere's plasmon needs ε₁ near −3.5 and a small ε₂.", "From 2.21 eV to 2.37 eV, ε₁ is negative for one polarisation and positive for another, and that is the widest of several such stretches. But to count as hyperbolic it has to be larger in size than ε₂ in both, and no such range is 0.05 eV wide. Within that stretch it comes nearest at 2.22 eV, where ε is 0.84 + 47i across c and −0.80 + 55i along c."]}, "run_times": {"this_property": ["r²SCAN single point with independent-particle optics (5 atoms, 800 k-points, 47 empty bands): 9.3 min on 4 vCPUs (AMD EPYC)."]}}